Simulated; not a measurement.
{"material": "amorphous Sn₀.₈Ta₀.₂O₂.₁ on GaN", "family": "amorphous insulators on GaN and silicon carbide", "design": {"channel": "GaN", "host": "Sn", "guest": "Ta", "share": 0.2, "nitrogen": 0}, "what": "one cell of amorphous Sn₀.₈Ta₀.₂O₂.₁", "formula": "Sn24Ta6O63", "method": "Quenched from the melt with the learned potential PET-MAD, which also gave the vibrations, and relaxed with its cell in r²SCAN (our DFT code). The gap with vibrations is from one snapshot, so its difference from the gap at rest is noisy. A gap is at Γ. It passes over one filled level for every 20 anions, and up to as many empty ones that are spread over fewer than ten atoms. The optical permittivity is from r²SCAN in VASP.", "check_against_measurements": {"summary": "Barriers for holes were compared with 18 photoemission values from three groups, mostly of simple oxides on GaN. A change of insulator within one group's values was 0.63 eV off, against 1.03 eV for predicting no change, but among the metal oxides alone it was hardly better than predicting no change. Barriers for electrons failed the same check (1.6 eV off, no better than no change), and oxynitrides, the interface's own dipole and the other properties are unchecked.", "properties": {"barrier for holes": {"bar": "missed, with an error in a change of 0.63 eV, where 0.5 was allowed and predicting no change gives 1.03", "least_change_taken_as_resolved": "0.65 eV"}}, "failed": {"barrier for electrons": "an error in a change of 1.63 eV, against a bar of 0.50 and 1.60 for predicting no change"}}, "known_limit": "Against 12 measured cases on GaN and SiC, ten of this method's conduction edges were within about 0.8 eV, as often high as low. MgO's was about 3 eV too low, and that of an oxide of Al and Ti 1.5 eV too high. So a change in the barrier for electrons between insulators was no better than predicting none.", "caveats": ["By our own rule, a cell is partly crystallised if its cations' strongest Bragg peak is over half a perfect crystal's. Glassy ones have 0.15 to 0.4 of it, and some lie between.", "The hybrid's gaps of these glasses can miss those of real films by about 2 eV either way. Silica's is 9.9 eV against a measured 8.9 (Afanas'ev and Stesmans, 2000), and MgO's barriers on GaN are 2.3 eV for holes and 0.1 for electrons, against a measured 1.2 and 2.8 (Supardan and colleagues, 2019)."], "quench_ps": 14.7, "partly_crystallised": false, "density_g_cm3": 6.139, "optical_permittivity_zz": 3.871, "gap_ev": {"r2scan": 2.218, "hse06": 3.241, "dielectric_dependent_pbe0": 4.064, "dielectric_dependent_pbe0_with_vibrations": 3.86}, "cations": {"Sn": {"anions_around": 5.458, "median_bond_angstrom": 2.043}, "Ta": {"anions_around": 6.0, "median_bond_angstrom": 2.012}}, "largest_force_left_ev_angstrom": 0.058, "structure_from_learned_potential": {"lattice_angstrom": [[11.044, 0.0, 0.0], [0.0, 11.044, 0.0], [0.0, 0.0, 11.044]], "sites_fractional": [["O", 0.542, 0.2873, 0.9704], ["Sn", 0.0646, 0.0031, 0.5666], ["O", 0.7649, 0.927, 0.7215], ["O", 0.4699, 0.5426, 0.0814], ["O", 0.9012, 0.816, 0.9001], ["O", 0.9328, 0.8776, 0.5457], ["O", 0.2985, 0.0269, 0.2368], ["O", 0.8862, 0.5517, 0.9035], ["Sn", 0.4589, 0.9375, 0.2424], ["Sn", 0.6588, 0.672, 0.37], ["Sn", 0.5248, 0.9075, 0.5262], ["Sn", 0.7443, 0.1576, 0.6571], ["O", 0.306, 0.6062, 0.7558], ["O", 0.8849, 0.6376, 0.5744], ["O", 0.0565, 0.32, 0.4931], ["Sn", 0.3424, 0.9113, 0.9488], ["Ta", 0.8953, 0.8032, 0.6922], ["Sn", 0.0254, 0.9465, 0.933], ["O", 0.4872, 0.8258, 0.6786], ["O", 0.0356, 0.3283, 0.8636], ["O", 0.2259, 0.2978, 0.0099], ["O", 0.9139, 0.2159, 0.1953], ["O", 0.7162, 0.6183, 0.1022], ["Sn", 0.3074, 0.4832, 0.6148], ["O", 0.1535, 0.5745, 0.9391], ["Ta", 0.8359, 0.6783, 0.9986], ["Ta", 0.5528, 0.3502, 0.8097], ["Sn", 0.6269, 0.836, 0.7938], ["O", 0.9689, 0.6864, 0.1031], ["O", 0.162, 0.4194, 0.6952], ["O", 0.979, 0.1191, 0.9704], ["O", 0.6616, 0.8085, 0.4814], ["Sn", 0.9348, 0.5635, 0.4146], ["Sn", 0.9491, 0.2455, 0.3735], ["O", 0.6243, 0.0639, 0.5629], ["Sn", 0.7648, 0.5228, 0.6744], ["O", 0.5089, 0.0942, 0.1488], ["O", 0.6572, 0.4792, 0.8206], ["Sn", 0.2107, 0.7516, 0.6956], ["O", 0.5648, 0.5229, 0.3243], ["O", 0.649, 0.556, 0.5365], ["O", 0.9161, 0.1462, 0.6902], ["O", 0.8125, 0.1703, 0.4703], ["O", 0.3629, 0.0947, 0.9676], ["Sn", 0.3273, 0.1834, 0.1275], ["O", 0.0142, 0.412, 0.1098], ["O", 0.6178, 0.1806, 0.7904], ["O", 0.0454, 0.0689, 0.3864], ["O", 0.382, 0.4522, 0.4524], ["O", 0.3332, 0.6455, 0.3002], ["Ta", 0.063, 0.2689, 0.0302], ["O", 0.9206, 0.4306, 0.6911], ["Sn", 0.561, 0.1075, 0.9691], ["Sn", 0.8342, 0.0713, 0.1257], ["O", 0.1545, 0.1344, 0.6437], ["O", 0.1842, 0.8608, 0.5491], ["O", 0.4565, 0.3804, 0.656], ["O", 0.363, 0.3144, 0.2394], ["O", 0.5829, 0.2803, 0.3699], ["O", 0.4008, 0.4287, 0.8691], ["O", 0.7278, 0.0206, 0.2592], ["Sn", 0.0396, 0.5109, 0.8113], ["Sn", 0.1165, 0.9915, 0.2228], ["O", 0.3869, 0.8393, 0.415], ["O", 0.0203, 0.9266, 0.7475], ["Sn", 0.5527, 0.704, 0.0762], ["Sn", 0.5597, 0.4048, 0.4895], ["Sn", 0.4011, 0.485, 0.249], ["O", 0.1741, 0.9227, 0.0342], ["Sn", 0.0433, 0.2758, 0.67], ["O", 0.1391, 0.1606, 0.1571], ["O", 0.094, 0.5924, 0.3309], ["O", 0.5772, 0.783, 0.242], ["Ta", 0.3325, 0.5569, 0.9482], ["O", 0.7326, 0.0604, 0.9844], ["O", 0.0443, 0.6867, 0.7383], ["Ta", 0.2433, 0.743, 0.3983], ["O", 0.8269, 0.6677, 0.3228], ["O", 0.5163, 0.9493, 0.8852], ["O", 0.4156, 0.8398, 0.0992], ["O", 0.8658, 0.409, 0.3675], ["O", 0.7507, 0.698, 0.7429], ["Sn", 0.0912, 0.5671, 0.1466], ["O", 0.143, 0.8303, 0.2966], ["O", 0.682, 0.3376, 0.6335], ["Sn", 0.6592, 0.1243, 0.3838], ["O", 0.262, 0.5289, 0.1194], ["O", 0.2283, 0.6379, 0.5424], ["O", 0.5041, 0.0269, 0.3885], ["O", 0.6726, 0.7769, 0.958], ["O", 0.418, 0.7053, 0.9283], ["O", 0.9621, 0.9446, 0.1275], ["O", 0.246, 0.8829, 0.8057]]}, "structure_after_r2scan": {"lattice_angstrom": [[11.26, 0.108, 0.345], [0.108, 10.874, -0.111], [0.345, -0.111, 10.932]], "sites_fractional": [["O", 0.5427, 0.2907, 0.9703], ["Sn", 0.0561, 0.0081, 0.5709], ["O", 0.7671, 0.9341, 0.7257], ["O", 0.475, 0.5454, 0.0754], ["O", 0.8936, 0.8192, 0.9064], ["O", 0.9329, 0.8756, 0.5505], ["O", 0.2853, 0.0372, 0.2436], ["O", 0.8827, 0.5549, 0.9133], ["Sn", 0.4427, 0.9473, 0.2463], ["Sn", 0.6748, 0.6781, 0.3227], ["Sn", 0.521, 0.8977, 0.5196], ["Sn", 0.7478, 0.1292, 0.6591], ["O", 0.3031, 0.6071, 0.7593], ["O", 0.9025, 0.6301, 0.5825], ["O", 0.052, 0.3192, 0.4856], ["Sn", 0.3427, 0.9109, 0.9449], ["Ta", 0.9009, 0.7942, 0.6933], ["Sn", 0.0234, 0.944, 0.9367], ["O", 0.496, 0.8197, 0.6779], ["O", 0.037, 0.3274, 0.8674], ["O", 0.2181, 0.3032, 0.0133], ["O", 0.911, 0.221, 0.1973], ["O", 0.7122, 0.6396, 0.1305], ["Sn", 0.3157, 0.4815, 0.616], ["O", 0.1518, 0.5732, 0.9441], ["Ta", 0.8358, 0.6857, 0.012], ["Ta", 0.5619, 0.3471, 0.8047], ["Sn", 0.6296, 0.8324, 0.7889], ["O", 0.9701, 0.6919, 0.1021], ["O", 0.1644, 0.4195, 0.6891], ["O", 0.9748, 0.1211, 0.9713], ["O", 0.655, 0.798, 0.4584], ["Sn", 0.9377, 0.5585, 0.4152], ["Sn", 0.9406, 0.2411, 0.3786], ["O", 0.6214, 0.0497, 0.5647], ["Sn", 0.7693, 0.5112, 0.6728], ["O", 0.4972, 0.0977, 0.1493], ["O", 0.6574, 0.4814, 0.8237], ["Sn", 0.2076, 0.7547, 0.6971], ["O", 0.5713, 0.5281, 0.3199], ["O", 0.6667, 0.5498, 0.5377], ["O", 0.9234, 0.1388, 0.6677], ["O", 0.8052, 0.1575, 0.4691], ["O", 0.3617, 0.0961, 0.9657], ["Sn", 0.3163, 0.1874, 0.1259], ["O", 0.0107, 0.421, 0.1204], ["O", 0.6162, 0.1672, 0.7923], ["O", 0.0373, 0.0656, 0.3874], ["O", 0.3927, 0.4485, 0.45], ["O", 0.3401, 0.6444, 0.3042], ["Ta", 0.0579, 0.2731, 0.0361], ["O", 0.9247, 0.4268, 0.7024], ["Sn", 0.5613, 0.1083, 0.9719], ["Sn", 0.833, 0.0788, 0.1216], ["O", 0.1572, 0.1345, 0.6393], ["O", 0.1722, 0.858, 0.5489], ["O", 0.4702, 0.388, 0.6526], ["O", 0.3561, 0.3193, 0.2372], ["O", 0.5934, 0.2808, 0.3657], ["O", 0.4028, 0.4245, 0.8679], ["O", 0.7253, 0.0203, 0.2535], ["Sn", 0.0407, 0.5099, 0.8181], ["Sn", 0.1111, 0.9884, 0.2214], ["O", 0.3762, 0.847, 0.4166], ["O", 0.0247, 0.9212, 0.7512], ["Sn", 0.5386, 0.7144, 0.0706], ["Sn", 0.5702, 0.4149, 0.4816], ["Sn", 0.4113, 0.4851, 0.2468], ["O", 0.1702, 0.9184, 0.0287], ["Sn", 0.046, 0.2783, 0.6648], ["O", 0.1309, 0.1593, 0.1542], ["O", 0.0964, 0.5891, 0.3309], ["O", 0.5664, 0.7998, 0.2315], ["Ta", 0.3326, 0.5588, 0.9441], ["O", 0.7314, 0.0661, 0.9867], ["O", 0.0467, 0.6849, 0.7454], ["Ta", 0.241, 0.7457, 0.3994], ["O", 0.8462, 0.6732, 0.3251], ["O", 0.5215, 0.9419, 0.8965], ["O", 0.3964, 0.8441, 0.104], ["O", 0.8539, 0.4067, 0.3888], ["O", 0.7534, 0.6994, 0.7325], ["Sn", 0.0958, 0.5746, 0.1443], ["O", 0.1477, 0.8258, 0.2892], ["O", 0.6925, 0.3221, 0.6486], ["Sn", 0.6541, 0.1172, 0.3896], ["O", 0.2669, 0.5394, 0.1181], ["O", 0.2376, 0.6377, 0.5445], ["O", 0.4972, 0.0306, 0.3938], ["O", 0.6696, 0.7603, 0.9515], ["O", 0.4168, 0.7093, 0.9244], ["O", 0.9589, 0.9459, 0.1295], ["O", 0.2593, 0.8901, 0.7955]]}, "run_times": ["r²SCAN and HSE06 on the channel's crystal in our DFT code (4 atoms): 11 s on 16 vCPUs (Intel Xeon).", "melt, quench and vibrations of the glass with PET-MAD, 6 runs (93 atoms): 1,549 to 2,548 s each on 4 vCPUs (AMD EPYC).", "r²SCAN relaxation of the glass in our DFT code, 6 runs (93 atoms): 180 to 453 s each on 16 vCPUs (AMD EPYC, Intel Xeon).", "levels of the glass in our DFT code, once with HSE06 and twice with dielectric-dependent PBE0, 6 runs (93 atoms): 226 to 415 s each on 16 vCPUs (AMD EPYC, Intel Xeon).", "melt and quench of the insulator on the channel with PET-MAD, 10 runs (301 atoms): 1,029 to 1,994 s each on 16 vCPUs (AMD EPYC, Intel Xeon).", "r²SCAN relaxation of the stack in our DFT code, 10 runs (391 atoms): 469 to 1,526 s each on 16 vCPUs (AMD EPYC, Intel Xeon)."]}